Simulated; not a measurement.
{"formula": "Ag2.25Cu0.75PS4", "space_group": "Pmn2_1", "property": "random alloy", "of": {"alloy": "(Ag1-xCux)3PS4", "x": 0.25}, "method": {"name": "r²SCAN on a special quasirandom cell of 128 atoms, at 0 K and without the entropy of mixing; the gap is HSE06's without spin–orbit coupling, self-consistent on one k-point, plus what a dense mesh adds in the end members, and with degenerate band edges averaged", "program": "The DFT code, and icet 4.0 for the arrangement", "known_error": "In our tests on 80 compounds of Cu or Ag, HSE06 missed the measured gap by 0.35 eV on average, and was usually too narrow; in 15 alloys, mostly of tetrahedral semiconductors, its bowing was 0.2 eV off on average."}, "notes": ["The distances are means over each shared site's 4 nearest atoms.", "Cu is spread evenly over 2 kinds of site, though real atoms may prefer one.", "The formation energy is relative to fcc Cu, fcc Ag, black P (measured enthalpies usually start from red P or else from white P, which lies higher) and orthorhombic S₈."], "structure": {"cell": {"a": 7.551, "b": 6.708, "c": 6.408}, "sites": [[{"Ag": 0.75, "Cu": 0.25}, "2a", 0, 0.1451, 0], [{"Ag": 0.75, "Cu": 0.25}, "4b", 0.2353, 0.3111, 0.4688], ["P", "2a", 0, 0.8138, 0.488], ["S", "2a", 0, 0.0975, 0.6109], ["S", "2a", 0, 0.8109, 0.1676], ["S", "4b", 0.2241, 0.6649, 0.5914]], "relaxed_in": "r²SCAN", "starting_structure": "one between the relaxed Ag3PS4 and Cu3PS4, both begun in the structure of Ag3PS4, which is a measured one from the Crystallography Open Database"}, "values": {"band_gap_eV": 2.27, "band_gap_with_spin_orbit_eV": 2.26, "gap_type": "direct", "valence_top_at": "Γ", "conduction_bottom_at": "Γ", "bowing_at_this_x_eV": -0.01, "end_members_gaps_in_this_structure_eV": {"Ag3PS4": 2.24, "Cu3PS4": 2.25}, "mixing_energy_meV_per_atom": 11.8, "interaction_parameter_eV_per_shared_site": 0.167, "formation_energy_eV_per_atom": -0.281, "density_g_per_cm3": 4.6, "volume_Å3_per_atom": 20.28, "volume_above_vegards_law_percent": -0.3, "mean_nearest_neighbour_distances_Å": {"Ag–S": 2.56, "Cu–S": 2.32}}, "ground_state": {"method": "r²SCAN", "program": "dft", "energy_above_hull_meV_per_atom": 12}, "notes_on_the_results": {"notes": ["The bowing is of the gap at Γ, which is 2.24 eV in Ag3PS4 and 2.35 in Cu3PS4.", "The structure is the supercell's average, in Ag3PS4's symmetry, and the atoms lie up to 0.38 Å from its sites. A learned potential took the relaxation's first steps, and DFT finished it."]}, "run_times": {"this_property": ["r²SCAN single point, 3 runs (16 atoms): from 16 s (36 k-points, spin-polarised) to 82 s (120 k-points) on 4 vCPUs, summing to 1.9 min.", "r²SCAN relaxation, 2 runs (16 atoms): 61 s (3×3×3 k-mesh, 6 steps) and 1.9 min (36 k-points, 9 steps) on 4 vCPUs (Intel Xeon).", "r²SCAN single point with band energies (16 atoms, 36 k-points, bands at 55 k-points): 20 s on 16 vCPUs (AMD EPYC).", "r²SCAN single point with band energies (16 atoms, 36 k-points, bands at 4 k-points): 23 s on 4 vCPUs (Intel Xeon).", "The learned potential PET-MAD, first guess at the structure, which DFT may not use (16 atoms): 13 s on 4 vCPUs (Intel Xeon).", "r²SCAN single point, 5 runs (16 atoms): from 23 s (36 k-points, spin-polarised) to 33 s (64 k-points) on 4 vCPUs (AMD EPYC), summing to 2.2 min.", "r²SCAN relaxation, 2 runs (16 atoms): 20 s (36 k-points, 4 steps) and 23 s (24 k-points, 6 steps) on 4 vCPUs (AMD EPYC).", "r²SCAN relaxation (128 atoms, 2×2×2 k-mesh, 6 steps): 3.0 min on 16 vCPUs (AMD EPYC).", "r²SCAN single point with band energies, 2 runs: 14 s (16 atoms, 36 k-points, bands at 73 k-points) and 42 s (128 atoms, 1 k-point, bands at 3 k-points) on 16 vCPUs (AMD EPYC).", "r²SCAN single point with band energies, 3 runs (16 atoms): from 10 s (8 k-points, bands at 3 k-points) to 21 s (36 k-points, bands at 27 k-points) on 4 vCPUs (AMD EPYC), summing to 43 s.", "The learned potential PET-MAD, relaxations of the shaken end members, with the choice of their supercell (128 atoms): 1.9 min on 4 vCPUs (AMD EPYC).", "HSE06 single point with band energies, 4 runs (16 atoms, bands at 3 k-points): from 29 s to 36 s (both of those: 8 k-points) on 16 vCPUs (AMD EPYC), summing to 2.2 min.", "icet and the learned potential PET-MAD, search for a special quasirandom structure, and its relaxation to start DFT from (128 atoms): 96 s on 4 vCPUs (Intel Xeon).", "r²SCAN+SOC single point with band energies, 2 runs (16 atoms, 8 k-points, bands at 3 k-points): 34 to 36 s each on 4 vCPUs (AMD EPYC).", "HSE06 single point with unfolded bands (128 atoms, 1 k-point, bands at 3 k-points): 54 min on 32 vCPUs (AMD EPYC).", "Together these used 31 vCPU-hours.", "Its runs, timed or not, include those on its pure end members."]}}